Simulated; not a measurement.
{"property": "migration barrier of a dopant or an impurity", "host": "SrTiO3", "host_structure": "tetragonal", "guest": "Ru", "defect": "interstitial Ru", "charge": 4, "unpaired_electrons": 2, "choice_of_charge": "A rough first look in r²SCAN tried the charges +4, +3, +2 and +1. This one was taken as the lowest of those over part of the gap. It needn't be the stable one at a given Fermi level.", "definition": "The highest point of the lowest path that was found on which the guest can travel without end in at least one direction, counted from the defect's lowest form (a form is a relaxed local minimum), at a fixed charge and spin. As for diffusion in equilibrium, the path needn't pass through that form, though a guest that starts there has to get out of it first. The guest may take a host atom's site while that atom stays beside it (within 3.3 Å for the lowest form, unless the path has a lower one, and about 4.7 Å on the way, or 0.3 Å more in the larger cell). It leaves out the energy to form the defect, and any trapping at others.", "method": "Plane-wave PAW DFT in our DFT code, on the host's r²SCAN lattice, with the supercell fixed and all atoms free. Forms were relaxed from many starts and joined by climbing-image elastic bands, in r²SCAN at 420 eV, in 80 sites with one mean-value k-point. The search then went on from its low forms and hops in 270 sites with one mean-value k-point. In all it took 436 relaxations and 479 bands in r²SCAN. r²SCAN's barrier is from single points on the deciding structures, at 520 eV with 2×2×2 k-points. HSE06's adds to each of those the change from r²SCAN to HSE06 in the 80-site cell, where both relaxed the forms and the bands. HSE06 had no search of its own. The number of unpaired electrons was held, and a path on which it changes could be lower. A charged cell has a uniform background, and no correction, which would nearly cancel in a barrier. There is no zero-point, thermal, spin–orbit or added dispersion term.", "known_errors": "Against measured barriers of interstitials, r²SCAN missed 13 in covalent semiconductors, mostly silicon, by 0.11 eV on average (at worst 0.75 too low); 5 of H, Li and He in TiO₂, SnO₂ and In₂O₃ by 0.42 eV on average (at worst 1.15 too low); and 10 loosely measured ones, most in nitrides, by 0.43 eV on average (at worst 1.15 too low). HSE06 did about as well. None was of a halogen or in HfO₂, ZrO₂ or Al₂O₃, and a measured barrier can include trapping or be along a harder direction. The search can miss a lower form or path. A second one, with other random starts and twice the effort, moved 3 of 97 barriers by over 0.1 eV. VASP, on the same structures, came within 0.02 eV of 18 r²SCAN barriers of closed-shell defects in hosts with a gap, on average, and 0.11 at worst.", "doubts": ["Some of these results are doubtful; see the notes after them."], "migration_barrier_eV": {"r2SCAN": 0.53, "HSE06": 0.64}, "r2SCAN_barrier_is_for_travel": "in all three dimensions, to within about 0.05 eV", "directions": {"about": "These are r²SCAN's as relaxed, and those by extent count from form A. Directions and planes are in the conventional cell, and stand for their equivalents, which together may span more dimensions than one path does. All but the lowest had a lighter search, and so are upper bounds.", "r2SCAN_barriers_by_extent_of_travel_eV": {"along [0 0 1]": 0.52}}, "path": {"about": "Structures and energies here are r²SCAN's as relaxed, before the final single points, and energies count from form A. A letter stands for all of a form's copies by symmetry, and a hop may be taken either way. Up to five of the lowest forms are listed, with those on the path. Other atoms than those named may lie well off their sites.", "forms": {"A": {"r2SCAN_energy_eV": 0.0, "is": "Ru between the sites. Nearest to the guest are 6 O at 1.92 to 2.12 Å."}, "B": {"r2SCAN_energy_eV": 0.0, "is": "Ru between the sites. Nearest to the guest are 6 O at 1.92 to 2.12 Å."}, "C": {"r2SCAN_energy_eV": 0.05, "is": "Ru between the sites. Nearest to the guest are 6 O at 1.92 to 2.13 Å."}, "D": {"r2SCAN_energy_eV": 0.06, "is": "Ru between the sites. Nearest to the guest are 6 O at 1.92 to 2.13 Å."}, "E": {"r2SCAN_energy_eV": 0.08, "is": "Ru between the sites. Nearest to the guest are 6 O at 1.92 to 2.12 Å."}, "F": {"r2SCAN_energy_eV": 0.11, "is": "Ru between the sites. Nearest to the guest are 5 O at 1.91 to 2.02 Å."}, "G": {"r2SCAN_energy_eV": 0.16, "is": "Ru between the sites. Nearest to the guest are 5 O at 1.91 to 2.02 Å."}, "H": {"r2SCAN_energy_eV": 0.22, "is": "Ru between the sites. Nearest to the guest are 5 O at 1.85 to 2.04 Å."}, "I": {"r2SCAN_energy_eV": 0.24, "is": "Ru between the sites. Nearest to the guest are 5 O at 1.85 to 2.04 Å."}, "J": {"r2SCAN_energy_eV": 0.47, "is": "Ru between the sites. Nearest to the guest are 4 O at 1.87 to 1.88 Å."}}, "hops": [{"hop": 1, "between": ["F", "A"], "largest_moves": "O by 0.8 Å", "r2SCAN_energies_along_it_eV": [0.11, 0.13, 0.15, 0.06, 0.01]}, {"hop": 2, "between": ["J", "F"], "largest_moves": "O by 0.9 Å and Ru by 0.4 Å", "r2SCAN_energies_along_it_eV": [0.47, 0.52, 0.49, 0.44, 0.11], "is_the_highest": true}, {"hop": 3, "between": ["B", "F"], "largest_moves": "O by 0.7 Å", "r2SCAN_energies_along_it_eV": [0.0, 0.15, 0.13, 0.12, 0.13]}, {"hop": 4, "between": ["B", "H"], "largest_moves": "Ru by 0.8 Å, O by 0.7 Å, O by 0.6 Å and O by 0.6 Å", "r2SCAN_energies_along_it_eV": [0.0, 0.11, 0.38, 0.26, 0.23]}, {"hop": 5, "between": ["C", "H"], "largest_moves": "Ru by 0.8 Å, O by 0.7 Å and O by 0.7 Å", "r2SCAN_energies_along_it_eV": [0.05, 0.15, 0.44, 0.28, 0.22]}, {"hop": 6, "between": ["G", "C"], "largest_moves": "O by 0.7 Å", "r2SCAN_energies_along_it_eV": [0.16, 0.16, 0.19, 0.09, 0.06]}, {"hop": 7, "between": ["G", "E"], "largest_moves": "O by 0.8 Å", "r2SCAN_energies_along_it_eV": [0.16, 0.18, 0.22, 0.14, 0.08]}, {"hop": 8, "between": ["I", "E"], "largest_moves": "Ru by 0.8 Å and O by 0.7 Å", "r2SCAN_energies_along_it_eV": [0.27, 0.32, 0.46, 0.2, 0.08]}], "a_sequence_of_hops_that_repeats": [1, 2, 2, 3, 4, 5, 6, 7, 8, 8, 7, 6, 5, 4, 3, 1], "at_the_highest_saddle": "Nearest to the guest are 4 O at 1.87 to 1.88 Å."}, "other_spins_with_energies_over_this_lowest_form": [{"unpaired_electrons": 4, "lowest_form_eV": {"r2SCAN": 0.41, "HSE06": 0.5}, "top_of_its_path_eV": {"r2SCAN": 1.61, "HSE06": 1.73}}, {"unpaired_electrons": 0, "is_a_closed_shell": true, "lowest_form_eV": {"r2SCAN": 0.13, "HSE06": 0.09}, "top_of_its_path_eV": {"r2SCAN": 1.18, "HSE06": 1.24}}], "r2SCAN_as_relaxed_by_sites_in_the_supercell_eV": {"80": 0.39, "270": 0.53, "80, for the larger cell's form and saddle": 0.33}, "structures": {"about": "The cells are the host's r²SCAN ones. The atoms are those within 4.5 Å of the guest, in Å from it, as r²SCAN relaxed them. The saddle needn't lie beside the lowest form.", "space_group": "I4/mcm (140)", "conventional_cell_ang": [[5.518, 0.0, 0.0], [0.0, 5.518, 0.0], [0.0, 0.0, 7.827]], "supercell_ang": [[-16.554, 0.0, 0.0], [0.0, 16.554, 0.0], [8.277, -8.277, -11.741]], "lowest_form": ["Ru 0.00 0.00 0.00", "O -1.26 1.25 0.74", "O -0.89 -1.53 0.86", "O 1.53 0.89 0.86", "O 1.46 -1.46 -0.04", "O -1.69 -0.37 -1.22", "O 0.36 1.70 -1.22", "Sr 0.49 -0.48 -2.48", "Ti -2.64 -0.37 0.49", "Ti 0.38 2.65 0.49", "Sr 0.44 -0.43 2.75", "Ti 0.36 -3.14 0.27", "Ti 3.14 -0.35 0.27", "O 3.10 -0.18 -1.64", "O 0.18 -3.10 -1.63", "Sr -2.32 2.33 -1.57", "O 0.39 2.73 2.39", "O -2.74 -0.39 2.39", "O 3.09 -0.60 2.37", "O 0.60 -3.10 2.37", "O -0.91 3.91 0.19", "O -1.01 1.01 -3.76", "O -3.92 0.91 0.19", "O -3.70 -1.82 0.17", "O 1.82 3.71 0.18", "Sr -2.44 2.46 2.46", "Sr -2.39 -3.13 -1.68", "Sr 3.13 2.40 -1.67", "O -1.06 -1.78 -3.78", "O 1.77 1.06 -3.79", "O -1.04 1.02 4.17", "O 4.32 1.08 0.45", "Ti -2.42 -0.37 -3.75", "O -1.08 -4.33 0.46", "Ti 0.39 2.44 -3.74"], "highest_saddle": ["Ru 0.00 0.00 0.00", "O 1.31 -1.31 0.26", "O -1.31 1.31 -0.26", "O 1.33 1.33 0.04", "O -1.33 -1.33 -0.05", "Sr 0.04 -0.04 -2.66", "Sr -0.05 0.02 2.66", "Ti -0.02 2.96 0.05", "Ti 2.96 -0.02 -0.06", "Ti 0.01 -2.96 -0.05", "Ti -2.96 0.01 0.06", "O 2.62 -0.08 -1.93", "O -2.62 0.08 1.93", "O -0.12 2.66 1.93", "O 0.11 -2.66 -1.93", "O -0.13 -2.81 1.97", "O 0.13 2.81 -1.98", "O 2.85 0.08 1.97", "O -2.85 -0.09 -1.97", "O 1.45 -4.07 0.03", "O -4.07 1.45 0.02", "O -1.45 4.07 -0.04", "O 4.07 -1.45 -0.03", "O 4.16 1.34 -0.13", "O 1.33 4.16 0.12", "O -1.34 -4.17 -0.12", "O -4.17 -1.34 0.12", "O 1.43 -1.42 3.91", "O -1.42 1.43 -3.91", "Sr -2.79 2.76 -2.00", "Sr 2.77 2.77 2.01", "Sr 2.78 2.77 -2.00", "Sr 2.77 -2.78 2.01", "Sr -2.78 -2.78 -2.00", "Sr -2.79 -2.78 2.01", "Sr 2.78 -2.80 -2.02", "Sr -2.80 2.78 2.03", "O 1.40 1.40 3.99", "O -1.41 -1.41 -4.00", "O 1.39 1.40 -4.04"]}, "notes_on_the_results": {"doubts": ["The search reached its limit of time before it had tried every likely hop, so a lower path is likelier than usual.", "The test that the top is a first-order saddle didn't settle."]}, "warnings_in_any_run_including_those_set_aside": {"cutoff_below_recommended": "The cutoff of 420 eV is below the recommended 500 eV.", "changed_orbitals": "An atom's p, d or f electrons moved to other orbitals or atoms between two SCF runs.", "changed_spin": "The magnetic moment of an atom or the cell changed by 0.3 Bohr magnetons between two SCF runs.", "lost_moment": "An atom or the cell lost its initial magnetic moment.", "neb_electronic_states": "The barrier may be based on energies from two different electronic states.", "neb_end_point": "The first end point is at least 0.687 eV higher than another geometry on the same side of the energy maximum, so the barrier from this end point is underestimated.", "barrier_in_doubt": "The path is highest at an end point, so it has no barrier, to the accuracy of force_tolerance."}, "run_times": ["a first look at one charge, with several r²SCAN relaxations side by side, in our DFT code (81 atoms): 514 s on 16 vCPUs (AMD EPYC).", "a stretch of the search, which is many r²SCAN relaxations and elastic bands, in our DFT code, 27 runs (81 to 271 atoms): 1,877 to 8,982 s each on 16 vCPUs (AMD EPYC).", "r²SCAN single point, in our DFT code, 12 runs (81 atoms): 12 to 44 s each on 16 vCPUs (AMD EPYC).", "a stretch of the search, which is many r²SCAN relaxations and elastic bands, in our DFT code, 9 runs (271 atoms): 4,844 to 14,710 s each on 32 vCPUs (AMD EPYC).", "r²SCAN single point, at the higher cutoff and on the finer mesh, in our DFT code, 15 runs (271 atoms): 380 to 1,149 s each on 16 vCPUs (AMD EPYC, Intel Xeon).", "relaxations in r²SCAN and then in HSE06, in our DFT code, 8 runs (81 atoms): 62 to 278 s each on 16 vCPUs (AMD EPYC).", "elastic bands in r²SCAN and then in HSE06, with their ends' relaxations, in our DFT code, 7 runs (81 atoms): 1,067 to 5,253 s each on 16 vCPUs (AMD EPYC).", "HSE06 single point, in our DFT code, 3 runs (81 atoms): 66 to 122 s each on 16 vCPUs (AMD EPYC).", "r²SCAN single points that test a closed shell against spin-polarised states, in our DFT code (271 atoms): 1,485 s on 16 vCPUs (AMD EPYC).", "r²SCAN and HSE06 single points that test a closed shell against spin-polarised states, in our DFT code, 2 runs (81 atoms): 468 to 489 s each on 16 vCPUs (AMD EPYC)."]}